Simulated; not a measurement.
{"formula": "Sc2MoIr5B2", "space_group": "P4/mbm", "property": "orbital make-up of the electronic states", "method": {"name": "r²SCAN, with Löwdin's projections of the states", "program": "our DFT code", "known_error": "In our tests on 61 crystals, our DFT code and VASP agreed within 0.05 eV on a centre and 1 point on a share nine times in ten, but another choice of orbitals often changes a share by 10 to 60% of itself, and typically moves a centre by 0.1 eV, or by 0.3 for an early metal's d and 0.7 for a metal's p."}, "notes": ["Our DFT code projects the states on free atoms' orbitals, made orthogonal by Löwdin's method, and our own script averages over energy, so counts and shares are approximate.", "A shell's centre is the mean energy of the middle 80% of its filled states, over all its element's atoms, and its marks are the means around their 10% and 90% points. Its count includes its share of the bonds, so a formally empty shell has one too.", "Energies are from the Fermi level, and states are counted down to −12 eV, or −17 for Sc 3d, Mo 4d and B 2p. A shell may have gaps between its marks, so its centre is a mean and needn't be a level. Weight in a distant band can pull a mark far out, and the centre too.", "Densities of states are of both spins, and are converged to about 5%, except beside narrow peaks and in dips. Those at the Fermi level are averaged over about 0.1 eV, so beside a steep edge they take in its tail.", "The rest of the states lies in shells that aren't named, such as most elements' outer s, or in no orbital, as between the atoms. Most metals' empty p shells aren't projected on, so their neighbours' counts and shares take in part of that weight.", "The d shell of Sc is wide enough to take in part of the neighbours' states, so its weight in the filled states and at the Fermi level can be too high.", "These states are calculated without spin–orbit coupling, which would split Ir 5d."], "values": {"filled_shells": {"Sc 3d": {"electrons_per_atom": 1.8, "centre_eV": -3.42, "lower_mark_eV": -6.6, "upper_mark_eV": -1.1}, "Mo 4d": {"electrons_per_atom": 5.2, "centre_eV": -3.35, "lower_mark_eV": -5.8, "upper_mark_eV": -0.4}, "Ir 5d": {"electrons_per_atom": 7.9, "centre_eV": -4.02, "lower_mark_eV": -6.7, "upper_mark_eV": -1.8}, "B 2p": {"electrons_per_atom": 2.6, "centre_eV": -5.59, "lower_mark_eV": -8.0, "upper_mark_eV": -1.8}}, "states_at_the_fermi_level_per_eV_per_atom": 0.45, "mean_states_per_eV_per_atom_in_ranges_from_the_fermi_level": {"−1.5 to 0 eV": 0.34, "−0.3 to 0 eV": 0.43, "0 to 0.3 eV": 0.48, "0 to 1.5 eV": 0.8}, "shares_at_the_fermi_level_percent": {"Ir 5d": 49, "Mo 4d": 29, "Sc 3d": 7, "B 2p": 7, "the rest": 8}, "states_at_the_fermi_level_per_eV_per_atom_of_its_element": {"Sc 3d": 0.16, "Mo 4d": 1.32, "Ir 5d": 0.44, "B 2p": 0.15}}, "structure": {"cell": {"a": 9.394, "c": 3.125}, "sites": [["Sc", "4g", 0.1772, 0.6772, 0], ["Mo", "2a", 0, 0, 0], ["Ir", "2c", 0, 0.5, 0.5], ["Ir", "8j", 0.0715, 0.2226, 0.5], ["B", "4g", 0.3797, 0.8797, 0]], "relaxed_in": "r²SCAN", "starting_structure": "a calculated one from the Alexandria database"}, "ground_state": {"method": "r²SCAN", "program": "our DFT code", "energy_above_hull_meV_per_atom": 87, "magnetic_order": "none"}, "notes_on_the_results": {"notes": ["Within 1.5 eV of the Fermi level the density of states, per eV and atom and averaged over about 0.1 eV, is highest (1.07) at +0.60 eV. Within 1.5 eV of the Fermi level it is lowest (0.22) at −1.05 eV."]}, "run_times": {"this_property": ["Our DFT code, r²SCAN single point with density of states (20 atoms, 176 k-points, 1,029-point k-mesh for the density of states): 57 s on 16 vCPUs (Intel Xeon)."]}}